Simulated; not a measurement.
{"formula": "UCuGa", "space_group": "P6_3/mmc", "property": "optical response and colour of a metal", "method": {"name": "r²SCAN", "program": "dft", "known_error": "In our tests on 21 metals, its reflectance near 633 nm missed the measured one by 4 percentage points in the median, but by 19 to 28 in copper, TiN and AuAl₂, and in an earlier test by 38 in VN."}, "notes": ["The spectrum is that of independent particles, without local fields or spin–orbit coupling. The free electrons' damping isn't calculated, but taken as 0.1 eV. The transitions between bands are smeared by 0.1 eV, and their lifetimes, which would smooth peaks and dips, are left out.", "A reflectance is a flat surface's at normal incidence, and the colour is that of its mirror reflection in daylight. They and ε are means over polarisations. The film is free-standing and has that mean ε, and the sunlight is AM1.5G. The sphere is far smaller than the wavelength, and a value for a range is a mean over photon energy.", "The lowest plasmon is taken as the first energy at which ε₁ rises through zero with an ε₂ under 2, or under 5 if that zero is sharp. The strongest peak of energy loss can lie far higher. Over 8 eV ε₁ often grazes zero, so the plasmon can be many eV wide, and another zero could have counted. Its energy hasn't been tested against measurement.", "The remaining notes are on the crystal's structure and ground state.", "A partly filled 5f shell has several states in r²SCAN, and a calculation can end in one that is up to 0.1 eV per atom above the lowest, with another gap and another ranking of the magnetic orders. In our tests, r²SCAN's volumes for metals with moments on uranium ran from 4% too small to 7% too large.", "DFT can miss strong correlation in the 5f bands of uranium, so the real states at the Fermi level may be quite different.", "r²SCAN can give a metal moments that are too large, or that the real one lacks, and can choose the wrong order."], "caution": "The crystal's structure or ground state is in some doubt; see the notes after the results.", "values": {"unscreened_plasma_energy_of_free_electrons_eV": 2.66, "polarisation_of_plasmon_and_onset": "along c", "lowest_plasmon_eV": 14.86, "interband_onset_eV": null, "reflectance_percent": {"450 nm": 55, "550 nm": 55, "633 nm": 54, "650 nm": 55}, "permittivity_at_633_nm": {"ε1": 4.7, "ε2": 25}, "interband_ε2": {"0.5 eV": 56, "0.75 eV": 49, "1 eV": 39, "1.25 eV": 38, "1.5 eV": 31, "2 eV": 25, "3 eV": 19, "5 eV": 9.8}, "colour_CIELAB": {"L*": 79, "a*": -1, "b*": 0, "C*": 1}, "sunlight_absorbed_by_an_opaque_piece_percent": 42, "daylight_through_a_10_nm_film_percent": 18, "width_of_hyperbolic_range_eV": null, "absorption_of_a_small_sphere_in_water_um2_per_um3": {"400 to 700 nm": 12, "700 to 1350 nm": 4.1}, "mean_interband_ε2_from_800_to_2500_nm": 42}, "structure": {"cell": {"a": 4.62, "c": 5.722}, "sites": [["U", "2a", 0, 0, 0], ["Cu", "2c", "1/3", "2/3", 0.25], ["Ga", "2d", "1/3", "2/3", 0.75]], "relaxed_in": "r²SCAN", "starting_structure": "a calculated one from the Materials Project"}, "ground_state": {"method": "r²SCAN", "program": "dft", "energy_above_hull_meV_per_atom": 0, "magnetic_order": "antiferromagnetic"}, "notes_on_the_results": {"notes": ["The free electrons' plasma energy is 2.66 eV (2.0 across c and 3.6 along c). The plasmon is given for light polarised along c, where the crystal conducts best. That polarisation's ε₁ first rises through zero at 0.87 eV, but with an ε₂ of 48 that is too damped to count as a plasmon. The lowest zero that is sharp, or has little loss, is the plasmon at 14.86 eV.", "For light polarised along c, the ε₂ of the transitions between bands is already over 1 at 0.3 eV, the lowest energy that is looked at, so no onset is given. A clear window, in which it stays under 1 just above the plasmon, is looked for only where the plasmon lies under 5 eV.", "At 633 nm, depending on the polarisation, the reflectance runs from 52 to 56%, a contrast of 3 points by the unrounded values.", "The absorption of a small sphere of it in water has no strong, clear peak between 0.5 and 5 eV, but rises to 48 μm² per μm³ by 5 eV. The sphere's plasmon needs ε₁ near −3.5 and a small ε₂.", "From 4.43 eV to 5.41 eV, ε₁ is negative for one polarisation and positive for another, and that is the widest of several such stretches. But to count as hyperbolic it has to be larger in size than ε₂ in both, and no such range is 0.05 eV wide. Within that stretch it comes nearest at 4.60 eV, where ε is 0.85 + 8.5i across c and −5.3 + 11i along c.", "r²SCAN puts the filled d bands of Cu too high, so any transitions from them begin too low, in a true metal by some tenths of an eV. These are the figures of the magnetic order that is given, and can change much with that order. The plasma energy and colour can be far off if the moments are false. Correlation, which makes the electrons of a narrow f band heavier, is left out, so the real plasma energies are probably lower. Its magnetic order, with its orbitals, has less symmetry than the structure, and so adds to any difference between polarisations. Domains, or warmth, would average that part out. r²SCAN misplaces the f levels of uranium, so the transitions from or to them are unreliable.", "The order of its spins splits polarisations that the structure makes alike, so its contrast between polarisations and any hyperbolic range may owe something to that order, and aren't given as values.", "The remaining notes are on the crystal's structure and ground state.", "Learned potentials relaxed some other structures of this formula and put them higher, and DFT didn't calculate them, so one may still be lower.", "The ground state's moments on uranium are the spins alone, without the orbital moments that spin–orbit coupling brings. The real moments on uranium, and their order, may be quite different, and in many such metals they vanish."]}, "run_times": {"this_property": ["r²SCAN single point with independent-particle optics (12 atoms, 420 k-points, 111 empty bands, spin-polarised): 2.4 h on 16 vCPUs (AMD EPYC)."]}}